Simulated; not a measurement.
{"formula": "TiTa", "space_group": "P4/nmm", "property": "electric field gradients and quadrupole couplings", "method": {"name": "r²SCAN", "program": "dft", "known_error": "In our tests on 74 crystals, none a known magnet or with a U, 83 quadrupole couplings lay typically 10% from the measured ones, but small ones can be far off, and in four salts with nearly degenerate d orbitals Fe's Mössbauer splittings were mostly 1.6 to 3 times too large."}, "notes": ["The gradients are for atoms at rest. Vzz is the tensor's principal value of largest size. A coupling is the size of eQVzz/h, for the isotope's tabulated quadrupole moment Q (Stone, IAEA, INDC(NDS)-0833, 2021).", "Spin–orbit coupling is left out, which can move the gradients at and beside Ta. In our tests it moved some heavy elements' by next to nothing, and Bi's in Bi₂Se₃ by over half.", "The gradients are those of the magnetic state, whose order, uneven filling of the orbitals or slight distortion can give a site a gradient or an asymmetry that the structure's symmetry forbids. Where it makes a site's atoms differ, the largest is given. An NQR line leaves out the hyperfine field of that order, which would split it.", "The remaining notes are on the crystal's structure and ground state.", "r²SCAN can give a metal moments that are too large, or that the real one lacks, and can choose the wrong order."], "caution": "Some of these results are doubtful; see the notes after them.", "structure": {"origin_choice": 2, "cell": {"a": 3.322, "c": 6.459}, "sites": [["Ti", "2c", 0.25, 0.25, 0.1293], ["Ta", "2c", 0.25, 0.25, 0.6216]], "relaxed_in": "r²SCAN", "starting_structure": "a calculated one from the Open Quantum Materials Database"}, "values": {"sites": {"Ti": {"Vzz_1e21_V_per_m2": 0.41, "asymmetry": 0.19, "Vzz_axis": "at right angles to c", "isotope": "49Ti", "quadrupole_coupling_size_MHz": 2.44, "highest_NQR_line_MHz": 0.52}, "Ta": {"Vzz_1e21_V_per_m2": -6.14, "asymmetry": 0.17, "isotope": "181Ta", "quadrupole_coupling_size_MHz": 471, "highest_NQR_line_MHz": 101}}}, "ground_state": {"method": "r²SCAN", "program": "dft", "energy_above_hull_meV_per_atom": 76, "magnetic_order": "antiferromagnetic"}, "notes_on_the_results": {"notes": ["At Ta, a coarser mesh of k-points may change the gradient by up to a quarter, or by 0.04 × 10²¹ V/m² where it is small.", "The remaining notes are on the crystal's structure and ground state.", "Another structure of this formula, one from OQMD in space group P2_1/m, lies 19 meV per atom below the crystal.", "In its magnetic order, a distortion strains the crystal by up to 1.3%, which is averaged out in the structure that is given."]}, "run_times": {"this_property": ["r²SCAN single point with electric field gradients, 2 runs (8 atoms, spin-polarised): 78 s (1,260 k-points) and 2.6 min (2,808 k-points) on 16 vCPUs (Intel Xeon)."]}}